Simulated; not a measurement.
{"formula": "EuAu2Cl8", "space_group": "I422", "property": "Mössbauer parameters", "of": {"nucleus": "197Au"}, "method": {"name": "r²SCAN+rVV10", "program": "dft", "known_error": "Those of linear gold(I) were 11 to 38% too small, and those of square-planar gold(III) up to 1.9 mm/s off, most of all where the measured one is near zero. These runs use the DFT code's usual PAW data, as the ground state did."}, "notes": ["The hyperfine field rests on the calculated magnetic order, leaves out its orbital and dipolar parts, which can be as large, and isn't given as a value. It has hardly been tested at this nucleus, and may be several times off.", "Spin–orbit coupling is left out, which can move the gradients at and beside Eu and Au. In our tests it moved some heavy elements' by next to nothing, and Bi's in Bi₂Se₃ by over half.", "The gradients are those of the magnetic state, whose order, uneven filling of the orbitals or slight distortion can give a site a gradient or an asymmetry that the structure's symmetry forbids.", "The remaining notes are on the crystal's structure and ground state.", "r²SCAN can make the volume of a compound of divalent Eu 5% too small."], "caution": "The crystal's structure or ground state is in some doubt; see the notes after the results.", "structure": {"cell": {"a": 6.795, "c": 12.183}, "sites": [["Eu", "2a", 0, 0, 0], ["Au", "4d", 0, 0.5, 0.25], ["Cl", "16k", 0.1763, 0.3286, 0.8828]], "relaxed_in": "r²SCAN+rVV10", "starting_structure": "a guess, made by putting other elements into another crystal's structure, and relaxing or resizing it with learned potentials"}, "values": {"sites": {"Au": {"isomer_shift_mm_per_s": null, "quadrupole_splitting_mm_per_s": -0.1, "Vzz_1e21_V_per_m2": -0.92, "asymmetry": 0.68, "Vzz_axis": "at right angles to c", "contact_hyperfine_field_T": null}}}, "ground_state": {"method": "r²SCAN+rVV10", "program": "dft", "energy_above_hull_meV_per_atom": 5, "magnetic_order": "antiferromagnetic"}, "notes_on_the_results": {"notes": ["The parameters are for atoms at rest. Velocities are for the γ ray of 77.3 keV. The splitting has the sign of eQVzz, for the ground level's tabulated quadrupole moment Q of +547 mb (Stone, IAEA, INDC(NDS)-0833, 2021).", "At Au the isomer shift comes out as −0.27 mm/s.", "At Au, a coarser mesh of k-points changes the quadrupole splitting by 0.02 mm/s.", "At Au the calculation gives a contact hyperfine field of zero.", "By Löwdin's projections in the DFT code, Au's d orbitals hold 9.28 electrons, and dxy + dx²−y² − (dxz + dyz)/2 − dz² is +0.29, with z along the axis of Vzz. These counts move charge from anions to cations, so they compare only between sites with like neighbours, and to about 0.03 electron. A positive imbalance makes Vzz more positive, but uneven p orbitals, which aren't counted, often outweigh it.", "The isomer shift is against a source in Pt, from the density at the nucleus by a straight line that is fitted to the measured shifts of 12 sites. It misses those by nearly a fifth of their range, so the shift isn't given as a value.", "The remaining notes are on the crystal's structure and ground state.", "r²SCAN puts europium's filled 4f states too high, which often closes a gap. In that functional the crystal's electrons nearly fill whole bands, so the real one may well be a semiconductor.", "r²SCAN+rVV10 can choose the wrong magnetic order in a metal."]}, "run_times": {"this_property": ["r²SCAN+rVV10 single point with electric field gradients (22 atoms, 384 k-points, spin-polarised): 3.1 min on 16 vCPUs (Intel Xeon).", "r²SCAN+rVV10 single point with electric field gradients on a coarser k-mesh as a check (22 atoms, 150 k-points, spin-polarised): 3.5 min on 4 vCPUs (Intel Xeon).", "r²SCAN+rVV10 single point (22 atoms, 150 k-points, spin-polarised): 80 s on 16 vCPUs (Intel Xeon).", "Together these used 86 vCPU-minutes."]}}